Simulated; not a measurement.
{"property": "adsorption energy", "adsorbate": "MeNHNH2", "adsorbate_name": "methylhydrazine", "adsorbate_formula": "CH6N2", "surface": "bare Cu(111)", "series": ["Adsorption of the hydrazines on bare Cu(111), changing the alkyl groups", "Adsorption of MeNHNH2 on the metals, nitrides and oxides that meet in selective deposition, changing the surface"], "definition": "The energy of the slab with one adsorbate, less those of the relaxed clean slab and the free adsorbate, so that a negative one means binding. It has no zero-point, thermal or spin–orbit term.", "method": "Plane-wave PAW DFT, with a dipole correction and Gaussian smearing of 0.2 eV, extrapolated to none. r²SCAN+rVV10 relaxed the slabs at a cutoff of 570 eV with a shifted 2×2 mesh, and their energies are single points with a shifted 4×4 mesh. rev-vdW-DF2 and vdW-DF2 each relaxed the lowest structure and its references again, with no search of its own (so a looser form may be lower in it) and with the slab scaled to its own lattice, at 510 eV (570 for vdW-DF2). The free adsorbate is in a box, at Γ with 0.01 eV of smearing, relaxed from a conformer that the learned potential OrbMol chose. The DFT code's cutoffs are the middle of a smooth edge, and its single points have its search for lower electronic states. The slab's runs have no spin.", "slab": "The slab was cut from the bulk crystal, with 4 atomic layers. The lowest 2 are held at the bulk's places. Its cell has 64 Cu, and one adsorbate on one side, which is 1.14 per nm².", "search": "The learned potential PET-MAD with D3 and another learned potential proposed poses from 240 starts and 48 further moves. DFT took a few steps in 10 trials, and went on to relax 3. The search was for the whole molecule, and didn't look for its reactions, whose products may lie much lower. Starts were put in contact, so a barrier may lie between the gas and a structure here.", "known_errors": "Against 16 measured energies of NH₃ and small organic molecules on Cu, Ag, Au and Pt, r²SCAN+rVV10 failed our check. It missed them by 0.22 eV on average (31% of their mean), always binding too strongly, and changes between like cases by 0.22 eV (42%). The other methods' errors in the energies were 11% in rev-vdW-DF2, 34% in vdW-DF2 and 55% in RPBE (4 cases). Against the RPA on its own structures, on Cu, Ru, Mo and TiN, r²SCAN+rVV10 bound molecules more strongly by 0.42 eV on average (44%, in 38 cases), and atoms and radicals by 0.45 eV (12%, in 17). rev-vdW-DF2 did so by 21% and 13%. In 70 random cases, two searches that were at least as thorough as this one differed by over 0.05 eV in five (by up to 1.2 eV, or about 50%), and in a sixth only one of them found a minimum with the molecule whole. So a lower structure is missed in a few per cent or more. In 25 cases, 1.3 to 2 times the area moved the energy by 0.02 eV on average (1%), and 0.19 at most. On ten metallic faces two more held layers moved CO's and O's energies by 0.06 eV on average (2%), and by 0.13 at most.", "adsorption_energy_eV": {"r²SCAN+rVV10": -1.13, "rev-vdW-DF2": -0.92, "vdW-DF2": -0.59}, "agreement": "The 3 functionals agree on the sign. They span 0.54 eV, or 48% of r²SCAN+rVV10's value.", "log10_of_the_desorption_rate_per_s": {"about": "Only an estimate, which takes the binding energy for the barrier. Its prefactor of 1e16 per second is assumed, and could be off by two or three powers of ten. Each 0.1 eV of error in the energy is about another, and r²SCAN+rVV10 mostly binds too strongly, so the true rate is probably higher, and may lie outside the range. A reaction may come first.", "150 °C": {"r²SCAN+rVV10": 3, "range_over_the_functionals": [3, 9]}, "300 °C": {"r²SCAN+rVV10": 6, "range_over_the_functionals": [6, 11]}}, "in_r²SCAN+rVV10": {"geometry": {"about": "A bond here is a distance within 0.4 Å of the sum of two covalent radii, or 0.3 Å with H.", "binding": "2 of its N are each bonded to 1 Cu of the surface.", "bonds_to_the_surface": {"adsorbate N (which had bonds to 1 C, 1 H and 1 N) to surface Cu": {"ang": [2.13], "bond_index_ICOBI": [0.15]}, "adsorbate N (which had bonds to 2 H and 1 N) to surface Cu": {"ang": [2.14], "bond_index_ICOBI": [0.15]}}, "height_of_its_lowest_N_over_the_outermost_Cu_ang": 2.13, "its_most_changed_bonds_free_and_adsorbed_ang": {"N–N": [[1.425, 1.446]], "C–N": [[1.452, 1.465]]}, "largest_move_in_the_slab_but_for_H_ang": {"Cu": 0.11}, "shortest_distance_to_its_periodic_images_ang": 6.4}, "parts_of_the_energy_eV": {"straining_the_slab": 0.11, "straining_the_adsorbate": 0.15, "between_its_periodic_images_without_the_slab": 0.01, "joining_the_two_in_those_shapes": -1.4}, "rVV10's_term_within_the_whole_eV": -0.34, "bader_charges_e": {"net_on_the_adsorbate's_atoms": 0.11, "at_its_closest_bonds_before_and_after": {"adsorbate N (which had bonds to 1 C, 1 H and 1 N)": [-0.68, -0.73], "adsorbate N (which had bonds to 2 H and 1 N)": [-0.69, -0.73], "surface Cu": [-0.03, 0.14]}}, "dipole_of_the_free_adsorbate_debye": 1.71, "work_function_clean_and_covered_eV": [4.93, 3.29], "d_band_centre_of_the_clean_site_from_the_fermi_level_eV": {"Cu": -2.6}, "other_relaxed_structures": [{"binding": "1 of its N is bonded to 1 Cu of the surface.", "closest_bonds": ["adsorbate N (which had bonds to 1 C, 1 H and 1 N) to surface Cu, 2.09 Å"], "energy_from_the_same_zero_eV": -1.05}], "structure": {"about": "In Å, from the slab's nearest atom, with z along the outward normal.", "cell_ang": [[10.07, 0.0, 0.0], [-5.035, 8.721, 0.0], [0.0, 0.0, 27.0]], "adsorbate": ["C -0.21 0.37 3.14", "N -0.11 -0.60 2.05", "N -1.15 -1.60 2.05", "H -1.12 0.96 3.00", "H -0.23 -0.12 4.12", "H 0.65 1.03 3.08", "H 0.77 -1.11 2.10", "H -1.05 -2.23 2.85", "H -2.04 -1.11 2.14"], "nearest_atoms_of_the_slab": ["Cu 0.00 0.00 0.00", "Cu -1.28 -2.26 0.02", "Cu 1.30 -2.26 -0.16", "Cu -2.58 0.00 -0.16", "Cu 2.53 -0.04 -0.11", "Cu -3.81 -2.22 -0.10", "Cu -1.28 2.16 -0.09", "Cu 1.26 2.16 -0.09", "Cu 0.00 -4.42 -0.10", "Cu -2.54 -4.41 -0.09", "Cu 3.77 -2.22 -0.08", "Cu -5.05 -0.03 -0.09"]}}, "as_the_other_functionals_relaxed_it": {"rev-vdW-DF2": {"lattice_longer_by_percent": 1.3, "bond_from_its_N_to_Cu_ang": 2.17}, "vdW-DF2": {"lattice_longer_by_percent": 5.4, "bond_from_its_N_to_Cu_ang": 2.31}}, "orbital_levels_from_the_vacuum_eV": {"about": "An empty level within 1.2 eV of the vacuum is left out.", "r²SCAN+rVV10": {"free_adsorbate": {"highest_filled": -5.63}}}, "runs_below": "They are those on the slab with its adsorbate, and any that ran out of memory. The references' had like inputs, and are left out with their warnings. The first steps were stopped after six on purpose, which the DFT code can call a failure.", "run_times": ["relaxations with a learned potential, and not DFT (73 atoms): 14 s on one shared H100.", "search for poses with the learned potential PET-MAD-S 1.6.0 and D3 (73 atoms): 724 s on 16 vCPUs (Intel Xeon).", "r²SCAN+rVV10 first steps from several poses in the DFT code, 3 runs (73 atoms): 451 to 1,101 s each on 8 vCPUs (AMD EPYC).", "r²SCAN+rVV10 relaxation, 2 runs (73 atoms): 107 to 237 s each on 8 vCPUs (AMD EPYC).", "r²SCAN+rVV10 single point, 2 runs (73 atoms): 308 to 935 s each on 16 vCPUs (AMD EPYC).", "rev-vdW-DF2 relaxation (73 atoms): 223 s on 8 vCPUs (AMD EPYC).", "rev-vdW-DF2 single point (73 atoms): 92 s on 16 vCPUs (AMD EPYC).", "vdW-DF2 relaxation (73 atoms): 432 s on 8 vCPUs (AMD EPYC).", "vdW-DF2 single point (73 atoms): 111 s on 16 vCPUs (AMD EPYC)."]}